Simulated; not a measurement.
{"reaction": "TiCp(NMe2)3 + HF → TiCpF(NMe2)2 + HNMe2", "what": "Exchange of NMe2 in (cyclopentadienyl)tris(dimethylamido)titanium with HF, in the gas", "ligands": {"Cp": "cyclopentadienyl", "NMe2": "dimethylamido"}, "about": "Each species is calculated as one uncharged molecule in vacuum, in its lowest form found, whatever its form in a real solid, liquid or vapour. Molecules are chosen to fill series, and some have never been made.", "series": ["Exchange of NMe2 in MCp(NMe2)3 with HF, in the gas", "Exchange of NMe2 in TiCp(NMe2)3 with a co-reactant, in the gas"], "method": {"program": "The DFT code, in Gaussian basis sets, with all electrons and scalar relativity (X2C).", "structures": "Shapes, conformers and spins were searched with the learned potential OrbMol-v2. The lowest few of each spin were then relaxed in PBE0-D3(BJ), which also gave the harmonic vibrations. That used x2c-TZVPPall on C and H, and the energies' basis on other atoms.", "energies": "Single points on those structures, each with a search for lower electronic states, in x2c-TZVPPall (quadruple zeta from K on) with added diffuse functions, and with no counterpoise correction. Open shells are unrestricted, and so is a singlet where that lowers it. Each species has the spin that is lowest in ωB97M-V, which is the main method. ωB97M(2) is a double hybrid.", "CCSD(T)": "On restricted Hartree–Fock orbitals, in x2c-TZVPPall, plus MP2's change on going to x2c-QZVPPall with added diffuse functions. Hf to Hg instead have cc-pwCVTZ-PP and cc-pwCVQZ-PP, with core potentials. The valence is correlated, with any shells just under it, and the rest is frozen. It isn't extrapolated to a complete basis.", "thermal_terms": "An ideal gas at 1 bar, of rigid rotors with PBE0-D3(BJ)'s unscaled harmonic vibrations. The entropy of modes under about 100 cm⁻¹ is damped by Grimme's formula. Only one conformer counts, so entropies and free energies of floppy molecules are rough. All the methods share these terms, and the spin–orbit shift.", "charges_and_bond_orders": "Intrinsic charges and spin populations come from the DFT code's own form of intrinsic atomic orbitals, and bond orders are Wiberg–Mayer indices in similar orbitals.", "spin_orbit_coupling": "Only degenerate radicals' first-order lowering is counted, from their PBE0 orbitals, or for a free atom from the DFT code's built-in PBE atom."}, "check_against_measurements": "This reaction counts as unchecked, as the check had too few cases like it. On 30 measured exchange enthalpies (nearly all the mean, per ligand, of replacing all of a centre's halides, methyls or hydrides with HF or water), ωB97M-V is off by a mean of 5 kJ/mol (11%), and passes the marks that were set beforehand.", "check_of_the_search": "Of 139 random reactions that were searched again, with 2.5 times the effort and other random starts, 0 of 263 species and 2 of 32 saddles came out over 4 kJ/mol lower. The largest fall in a barrier was 41 kJ/mol (13%). The reaction enthalpies moved by a mean of 0.1 kJ/mol (0.04%). That leaves out 1 whose repeat hadn't ended.", "products_less_reactants": {"enthalpy_at_298_K_kJ_per_mol": {"ωB97M-V": -113.9, "PBE0-D3(BJ)": -108.4, "r²SCAN-D4": -117.4, "ωB97M(2)": -104.4, "CCSD(T)": -95.2}, "agreement": "The 5 values agree on its sign. They span 22 kJ/mol, or 19% of ωB97M-V's.", "its_parts_kJ_per_mol": {"ωB97M-V electronic energy": -119.5, "spin–orbit shift": 0.0, "PBE0-D3(BJ) zero-point energy": 9.8, "heating to 298 K": -4.3}, "PBE0-D3(BJ)_entropy_at_298_K_J_per_mol_K": 32, "ωB97M-V_Gibbs_energy_at_1_bar_kJ_per_mol": {"298 K": -123, "500 K": -131, "700 K": -137}, "D3(BJ)_dispersion's_part_of_PBE0's_value_kJ_per_mol": 19.3}, "barrier": {"path": "One step, in the reactant's spin, in which one molecule of the co-reactant binds to the centre, and passes a hydrogen to the leaving ligand's donor atom. No other mechanism was searched, and one may be faster. Any complex of the two reactants isn't calculated here. Where a Lewis acid meets a base such as NH3 or H2O, the barrier from their complex can be higher by 100 kJ/mol or more.", "search": "It's the lowest found in 40 tries with the learned potential OrbMol-v2, refined in PBE0-D3(BJ). Only the potential's own saddle, which lies close by, was followed downhill to both sides.", "check_against_measurements": "This kind of step is unchecked, as the check had no such case. A check on 9 measured activation energies (of β-hydride elimination from alkyls of B, Al and Ga, and of the decay of SiH4, Si2H6 and GeH4) missed its marks, as only 5 gave a saddle in PBE0. With ωB97M-V added for such saddles, 9 of the same cases give one, and ωB97M-V is off by a mean of 10 kJ/mol (6.3%), and most on Si2H6, whose saddle lies under its products. Its changes between like molecules are 83% off, and too few are clear for a verdict.", "notes": ["The saddle lies below the separate reactants, which first bind to each other."], "from_the_separate_reactants_to_the_saddle_without_tunnelling": {"enthalpy_at_298_K_kJ_per_mol": {"ωB97M-V": -34.6, "PBE0-D3(BJ)": -33.6, "r²SCAN-D4": -40.2, "ωB97M(2)": -33.9, "CCSD(T)": -29.3}, "agreement": "The 5 values agree on its sign. They span 11 kJ/mol, or 32% of ωB97M-V's.", "its_parts_kJ_per_mol": {"ωB97M-V electronic energy": -40.3, "spin–orbit shift": 0.0, "PBE0-D3(BJ) zero-point energy": 13.5, "heating to 298 K": -7.7}, "PBE0-D3(BJ)_entropy_at_298_K_J_per_mol_K": -171, "ωB97M-V_Gibbs_energy_at_1_bar_kJ_per_mol": {"298 K": 16, "500 K": 51, "700 K": 86}, "D3(BJ)_dispersion's_part_of_PBE0's_value_kJ_per_mol": -11.6}, "saddle_in_PBE0-D3(BJ)": {"imaginary_wavenumber_cm⁻¹": 123, "breaking": [{"bond": "F–H", "length_Å": 1.335, "order": 0.23}, {"bond": "Ti–N", "length_Å": 2.143, "order": 0.48}], "forming": [{"bond": "N–H", "length_Å": 1.117, "order": 0.6}, {"bond": "Ti–F", "length_Å": 2.874, "order": 0.07}], "moving_hydrogen's_intrinsic_charge_e": 0.34, "centre's_intrinsic_charge_e": 1.33, "atoms_Å": "Ti 0.000 0.000 0.000; C -2.223 -0.822 0.350; C -1.522 -0.878 1.577; C -1.220 0.443 1.970; C -1.708 1.309 0.979; C -2.323 0.528 -0.023; H -2.583 -1.667 -0.217; H -1.257 -1.768 2.124; H -0.671 0.731 2.852; H -1.562 2.374 0.916; H -2.758 0.925 -0.926; C -0.822 -0.337 -2.973; N 0.039 0.438 -2.097; C 1.342 0.662 -2.716; H -1.829 -0.399 -2.565; H -0.882 0.119 -3.968; H -0.440 -1.356 -3.088; H 1.963 1.264 -2.056; H 1.222 1.203 -3.662; H 1.851 -0.280 -2.927; C 1.890 -1.966 -0.744; N 0.570 -1.813 -0.161; C 0.006 -3.121 0.047; H 2.393 -1.007 -0.855; H 1.837 -2.445 -1.730; H 2.522 -2.603 -0.110; H -0.028 -3.687 -0.894; H -1.005 -3.076 0.441; H 0.619 -3.708 0.746; C 1.651 2.211 0.915; N 1.533 0.771 0.801; C 2.431 0.102 1.708; H 0.966 2.708 0.225; H 2.677 2.521 0.675; H 1.443 2.545 1.942; H 2.250 0.416 2.746; H 3.476 0.350 1.476; H 2.312 -0.979 1.658; F -0.505 2.583 -1.154; H -0.341 1.461 -1.858"}}, "rates": {"method": "Transition-state theory for this one path, with no tunnelling or recrossing, for a free precursor molecule in 100 Pa of the co-reactant. It's capped where the step or its reverse would outrun the collisions of hard spheres 5 Å across. Where the two bind by over about 90 kJ/mol, most of the precursor can be held as their complex, and reacts more slowly than this. It's the forward rate alone, in the high-pressure limit, so a small molecule at a reactor's pressure can be far slower, and a surface far faster. The rates aren't checked against measurements, and an error of 10 kJ/mol changes one 8-fold at 300 °C. The methods share their entropies, whose error can be tenfold too, and isn't in the spread.", "200 °C": {"log10_of_the_rate_per_s": {"ωB97M-V": 4.9, "PBE0-D3(BJ)": 4.8, "r²SCAN-D4": 5.5, "ωB97M(2)": 4.8, "CCSD(T)": 4.3}, "spread_across_methods_in_powers_of_ten": 1.2, "in_ωB97M-V": {"set_by": "the saddle", "ΔH_kJ_per_mol": -37, "log10_of_the_prefactor_of_exp(−ΔH/RT)_per_s": 0.8}}, "300 °C": {"log10_of_the_rate_per_s": {"ωB97M-V": 4.3, "PBE0-D3(BJ)": 4.2, "r²SCAN-D4": 4.8, "ωB97M(2)": 4.2, "CCSD(T)": 3.8}, "spread_across_methods_in_powers_of_ten": 1.0, "in_ωB97M-V": {"set_by": "the saddle", "ΔH_kJ_per_mol": -38, "log10_of_the_prefactor_of_exp(−ΔH/RT)_per_s": 0.9}}, "400 °C": {"log10_of_the_rate_per_s": {"ωB97M-V": 3.9, "PBE0-D3(BJ)": 3.8, "r²SCAN-D4": 4.3, "ωB97M(2)": 3.8, "CCSD(T)": 3.5}, "spread_across_methods_in_powers_of_ten": 0.8, "in_ωB97M-V": {"set_by": "the saddle", "ΔH_kJ_per_mol": -38, "log10_of_the_prefactor_of_exp(−ΔH/RT)_per_s": 0.9}}}, "species": [{"species": "TiCp(NMe2)3", "name": "(cyclopentadienyl)tris(dimethylamido)titanium", "formula": "C11H23N3Ti", "spin": "singlet", "starts_relaxed": {"by the learned potential": 32, "by DFT, until clearly higher": 1}, "in_PBE0-D3(BJ)": {"bonds_to_the_centre": [{"ligand": "Cp", "count": 1, "binds": "by 5 of its 5 possible donor atoms", "distances_Å": {"Ti–C": [2.398, 2.406, 2.423, 2.423, 2.426]}, "sum_of_those_bonds'_orders": 0.98, "ligand's_intrinsic_charge_e": -0.41}, {"ligand": "NMe2", "count": 3, "distances_Å": {"Ti–N": 1.914}, "bond_order": 1.0, "relaxed_force_constant_N_per_m": 287, "ligand's_intrinsic_charge_e": -0.29}], "angles_degrees": {"Cp–Ti–N": [114, 116, 118], "N–Ti–N": [100, 101, 104]}, "centre's_charge_e": {"intrinsic": 1.3, "Bader": 2.04}, "dipole_moment_D": 0.3, "highest_filled_level_eV": -5.57, "orbital_gap_eV": 4.82, "zero_point_energy_kJ_per_mol": 867.5, "entropy_at_298_K_J_per_mol_K": 587, "strongest_harmonic_infrared_bands_[cm⁻¹,km/mol]": [[996, 369], [1279, 119], [2957, 392], [2966, 429], [2997, 217]], "atoms_Å": "Ti 0.000 0.000 0.000; C -2.098 -1.145 0.419; C -1.461 -0.974 1.669; C -1.380 0.403 1.929; C -1.965 1.088 0.841; C -2.418 0.129 -0.084; H -2.305 -2.081 -0.074; H -1.076 -1.761 2.299; H -0.929 0.864 2.794; H -2.033 2.160 0.737; H -2.892 0.331 -1.031; C -0.766 1.635 -2.371; N -0.024 0.522 -1.841; C 0.642 -0.191 -2.903; H -1.235 2.218 -1.578; H -0.108 2.316 -2.930; H -1.553 1.309 -3.068; H 1.196 -1.043 -2.513; H 1.346 0.462 -3.440; H -0.078 -0.566 -3.646; C 2.423 -1.590 -0.171; N 0.988 -1.649 0.016; C 0.595 -3.023 0.190; H 2.760 -0.564 -0.307; H 2.730 -2.172 -1.054; H 2.955 -2.019 0.691; H 0.855 -3.623 -0.694; H -0.474 -3.124 0.352; H 1.114 -3.481 1.046; C 1.817 2.413 0.051; N 1.304 1.229 0.683; C 1.785 1.104 2.034; H 1.484 2.471 -0.984; H 2.918 2.420 0.056; H 1.495 3.330 0.569; H 1.441 1.927 2.680; H 2.884 1.112 2.061; H 1.458 0.164 2.482"}}, {"species": "HF", "name": "hydrogen fluoride", "formula": "HF", "smiles": "F", "spin": "singlet"}, {"species": "TiCpF(NMe2)2", "name": "(cyclopentadienyl)bis(dimethylamido)fluorotitanium", "formula": "C9H17FN2Ti", "spin": "singlet", "starts_relaxed": {"by the learned potential": 32, "by DFT, until clearly higher": 1}, "in_PBE0-D3(BJ)": {"bonds_to_the_centre": [{"ligand": "Cp", "count": 1, "binds": "by 5 of its 5 possible donor atoms", "distances_Å": {"Ti–C": [2.357, 2.362, 2.38, 2.401, 2.408]}, "sum_of_those_bonds'_orders": 1.09, "ligand's_intrinsic_charge_e": -0.35}, {"ligand": "F", "count": 1, "distances_Å": {"Ti–F": 1.809}, "bond_order": 0.74, "relaxed_force_constant_N_per_m": 328, "ligand's_intrinsic_charge_e": -0.54}, {"ligand": "NMe2", "count": 1, "distances_Å": {"Ti–N": 1.904}, "bond_order": 0.98, "relaxed_force_constant_N_per_m": 287, "ligand's_intrinsic_charge_e": -0.28}, {"ligand": "NMe2", "count": 1, "distances_Å": {"Ti–N": 1.89}, "bond_order": 1.03, "relaxed_force_constant_N_per_m": 312, "ligand's_intrinsic_charge_e": -0.23}], "angles_degrees": {"Cp–Ti–F": [114], "Cp–Ti–N": [113, 118], "F–Ti–N": [102, 109], "N–Ti–N": [100]}, "centre's_charge_e": {"intrinsic": 1.4, "Bader": 2.1}, "dipole_moment_D": 2.12, "highest_filled_level_eV": -5.88, "orbital_gap_eV": 4.9, "zero_point_energy_kJ_per_mol": 659.1, "entropy_at_298_K_J_per_mol_K": 520, "strongest_harmonic_infrared_bands_[cm⁻¹,km/mol]": [[581, 131], [822, 143], [984, 162], [2955, 243], [2983, 195]], "atoms_Å": "Ti 0.000 0.000 0.000; C -0.995 2.138 -0.131; C -0.265 2.109 1.071; C -0.867 1.155 1.927; C -1.961 0.595 1.251; C -2.034 1.190 -0.027; H -0.776 2.749 -0.992; H 0.611 2.700 1.289; H -0.529 0.882 2.913; H -2.591 -0.204 1.610; H -2.743 0.938 -0.801; F -0.809 -1.592 -0.291; C 1.970 1.101 -1.957; N 0.768 0.356 -1.706; C -0.090 0.290 -2.859; H 2.523 0.676 -2.806; H 1.761 2.154 -2.205; H 2.619 1.084 -1.081; H -0.422 1.286 -3.193; H 0.430 -0.180 -3.704; H -0.977 -0.312 -2.650; C 2.252 -1.471 0.529; N 1.563 -0.292 1.022; C 2.244 0.265 2.154; H 2.333 -2.235 1.312; H 3.267 -1.221 0.191; H 1.723 -1.916 -0.316; H 2.304 -0.456 2.981; H 3.277 0.540 1.896; H 1.745 1.159 2.521"}}, {"species": "HNMe2", "name": "dimethylamine", "formula": "C2H7N", "smiles": "CNC", "spin": "singlet"}], "run_times": ["search over shapes, conformers and spins, with the learned potential OrbMol-v2, 4 runs (2 to 38 atoms): 10 to 363 s each on 4 vCPUs (AMD EPYC).", "PBE0-D3(BJ) relaxations and vibrations, in the DFT code, 2 runs (30 to 38 atoms): 278 to 361 s each on 16 vCPUs (AMD EPYC).", "single points in four functionals, with PBE0's charges and bond orders, in the DFT code, 3 runs (30 to 40 atoms): 202 to 433 s each on 16 vCPUs (AMD EPYC).", "PBE0-D3(BJ) relaxations and vibrations, in the DFT code, 2 runs (2 to 10 atoms): 4 to 17 s each on 4 vCPUs (AMD EPYC).", "single points in four functionals, with PBE0's charges and bond orders, in the DFT code, 2 runs (2 to 10 atoms): 9 to 28 s each on 4 vCPUs (AMD EPYC).", "CCSD(T) in a triple-zeta basis, and MP2 in a quadruple-zeta one, in the DFT code, 2 runs (30 to 38 atoms): 76 to 118 s each on one H200.", "CCSD(T) in a triple-zeta basis, and MP2 in a quadruple-zeta one, in the DFT code (2 atoms): 3 s on 4 vCPUs (AMD EPYC).", "CCSD(T) in a triple-zeta basis, and MP2 in a quadruple-zeta one, in the DFT code (10 atoms): 11 s on 8 vCPUs (AMD EPYC).", "search for the saddle point, with the learned potential OrbMol-v2 (40 atoms): 2,233 s on 4 vCPUs (AMD EPYC).", "PBE0-D3(BJ) saddle search and vibrations, in the DFT code (40 atoms): 399 s on 16 vCPUs (AMD EPYC).", "CCSD(T) in a triple-zeta basis, and MP2 in a quadruple-zeta one, in the DFT code (40 atoms): 211 s on one H100."]}